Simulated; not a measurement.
{"formula": "LaAuSb2", "space_group": "P4/nmm", "property": "relaxed structure and ground state", "method": {"name": "B3LYP", "program": "dft", "in_general": "The crystal is relaxed with density functional theory in a plane-wave PAW code, using B3LYP, a hybrid functional that was fitted to molecules, with a fifth of exact exchange, with spin. DFT starts from a learned potential's guess (PET-MAD or PET-OMat) where that lies near the starting structure, and from the starting structure too where the guess goes far. A few collinear magnetic orders are tried wherever a moment survives, and the relaxation keeps the starting symmetry unless such an order lowers it. All this is at 0 K, for perfectly ordered crystals, without zero-point energy, spin–orbit coupling, a Hubbard U or long-range dispersion forces. Here r²SCAN relaxes each crystal first and searches its magnetic orders. B3LYP then relaxes it again on a coarser k-mesh, and its energy is corrected to the usual mesh by the change that r²SCAN shows between the two. In HSE06, where we tested it, that leaves an error of about 2 meV per atom in an insulator, and up to 20 in a metal. Where both functionals give a crystal no moments and a gap of over 0.15 eV, and r²SCAN shows that the coarser mesh displaces its structure, that is corrected in the same way."}, "notes": ["B3LYP began from r²SCAN's result, and ran on a coarser k-mesh. Its energy is corrected to the usual mesh by the change that r²SCAN shows between the two, which in a metal leaves it uncertain by 5 to 20 meV per atom."], "values": {"volume_Å3_per_atom": 27.81, "density_g_per_cm3": 8.65, "band_gap_eV": 0.0, "magnetic_order": "none"}, "structure": {"origin_choice": 2, "cell": {"a": 4.498, "c": 10.997}, "sites": [["La", "2c", 0.25, 0.25, 0.2546], ["Au", "2a", 0.75, 0.25, 0], ["Sb", "2b", 0.75, 0.25, 0.5], ["Sb", "2c", 0.25, 0.25, 0.831]], "relaxed_in": "B3LYP", "starting_structure": "a measured one from the Crystallography Open Database", "before_relaxation": {"space_group": "P4/nmm", "origin_choice": 2, "cell": {"a": 4.436, "c": 10.432}, "sites": [["La", "2c", 0.25, 0.25, 0.2468], ["Au", "2a", 0.75, 0.25, 0], ["Sb", "2b", 0.75, 0.25, 0.5], ["Sb", "2c", 0.25, 0.25, 0.8306]]}}, "measured": ["Measured at an unlisted temperature: a = 4.436 Å and c = 10.432 Å (Journal of Alloys and Compounds 245, 5, 1996; COD 1510213). The relaxed volume is 8.4% larger. In the measured cell, the relaxed fractional coordinates put every atom within 0.09 Å of its measured place."], "notes_on_the_results": {"notes": ["Relaxed LaAuSb₂: space group P4/nmm, 8 atoms in the primitive cell, 27.81 Å³ per atom, 8.65 g/cm³", "Neighbours: La has 8 Sb (4 at 3.32 and 4 at 3.51 Å) and 4 Au at 3.59 Å [distorted cuboctahedron]. Au has 4 Sb at 2.92 Å, 4 Au at 3.18 Å and 4 La at 3.59 Å. Sb1 has 4 Sb at 3.18 Å and 4 La at 3.51 Å. Sb2 has 4 Au at 2.92 Å and 4 La at 3.32 Å.", "Elemental Sb couldn't be calculated in B3LYP, so there is no formation energy.", "Magnetism: no moments. No lower state with moments came from a search in r²SCAN.", "r²SCAN had relaxed the crystal to 26.51 Å³ per atom.", "Band gap (B3LYP): none, so it is a metal."]}, "run_times": {"this_calculation": ["r²SCAN single point, 7 runs (8 atoms): from 6 s (144 k-points, light settings) to 21 s (432 k-points) on 4 vCPUs, summing to 89 s.", "r²SCAN relaxation (8 atoms, 192 k-points, 6 steps): 27 s on 4 vCPUs (Intel Xeon).", "r²SCAN relaxation (8 atoms, 432 k-points, 4 steps): 7 s on 16 vCPUs (AMD EPYC).", "B3LYP relaxation (8 atoms, 64 k-points, 5 steps): 2.2 min on 16 vCPUs (AMD EPYC).", "Together these used 44 vCPU-minutes."]}}